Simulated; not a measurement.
{"material": "amorphous Ga₂O₃", "defect": "interstitial Cl", "method": "These results are calculated by density functional theory, in the hybrid HSE06 unless a key names another functional. The film is modelled by 6 periodic cells, with no surface, which were chosen from 8 for a low energy and a wide gap. First the learned potential PET-MAD-S 1.6 quenched them from the melt at about 50 K/ps, with springs to keep hot anions from pairing. r²SCAN then aged each by keeping whichever of over 100 local disturbances lowered it, and r²SCAN+rVV10 relaxed it to zero stress. Plain r²SCAN then relaxed its atoms once more. Each site is a random hollow of a cell. The film only relaxes about the defect, and isn't melted or annealed with it, so an impurity that was there during growth may be bonded otherwise. The search can move the defect by a bond or more, and to another place at each charge. Our plane-wave PAW DFT code relaxed each charge at fixed volume and spin, first in r²SCAN (500 eV) from distorted starts and from the neighbouring charges' structures, and then in HSE06 (450 eV) from the best of those, at the k-point (¼, ¼, ¼), with Γ too for the band edges. Spin–orbit coupling and zero-point motion are left out. Charged cells have Kumagai and Oba's correction, and vertical levels that of Gake et al., both in our own code, with the film's dielectric constants from perturbation theory in r²SCAN, at Γ in one to three of its cells.", "known_error": "In our tests, mostly on vacancies, H and main-group guests in oxides and nitrides, a site's thermodynamic level in HSE06 moved by 0.05 eV in VASP at the same structures (root mean square), by 0.2 in a cell four times as large, and by 0.2 with 60% more starts, which moved a mean of six sites by 0.1. Most hardly moved, and a few by 1 eV or more. Those starts moved HSE06's vertical levels by 0.4 eV, and formation energies in both HSE06 and r²SCAN by 0.2, apart from two sites in Si₃N₄. Where we compared them, HSE06's gaps of such cells lay from about 1.5 eV under measured ones (SiO₂ and AlN) to about 1 over (Nb₂O₅), so whether a level near an edge is in a real film's gap isn't settled.", "check_against_measurements": "In HSE06, eleven vertical levels in amorphous oxides were 0.9 eV from measured absorption, photoemission and detrapping energies (root mean square), which misses our bar of 0.6, though an absorption also has the attraction that these leave out. The error in a change was 1.2 eV, against 2.1 for predicting none. HSE06's thermodynamic levels in two silicate glasses failed against redox potentials in melts: under 80% of pairs were in order, and changes were worse than predicting none. A melt compensates each charge and these cells don't, and the errors follow the defect's charge, by about 1 eV for each unit.", "definitions": "A level is the Fermi level at which two relaxed charges are equal in energy, whatever barrier lies between them. A vertical level keeps the atoms of its first charge, and has no attraction between electron and hole. Each method's edges are its own highest filled and lowest empty levels of the same cell with nothing added. They can be tail states, and they and the film's own traps can lie on the miscoordinated atoms that a fast quench leaves. U is the level at which a charge gains an electron less that at which it loses one. It is given only at sites where every carrier is on or beside the defect, so its mean needn't be the difference of the mean levels. A carrier counts as spread if under about half of it lies in a sphere of 15 atoms' volume. So small a cell can't hold a shallow, hydrogen-like state. A state with no unpaired electron is spin-restricted. Each method has its own state of each charge, which is the lowest that it found, except that one with a spread carrier has to be 0.7 eV lower to count, and one with a carrier trapped elsewhere 0.5 eV. Charges that weren't tried can be lower, as the film itself can trap further carriers. A bond is any contact within 0.45 Å of the covalent radii's sum that no third atom bridges at over 80°. Formation energies have the Fermi level at the method's own valence edge, and exchange atoms with Cl₂ molecules. They leave out what the glass itself gained, where undoing the defect shows a gain. An atom's spin or share is that in its Voronoi cell.", "charges_tried": ["+1", "0", "−1"], "site": "6 of 6", "place_angstrom": [3.98, 6.77, 6.69], "the_host_cells_atoms_by_number_of_bonds_in_r2scan": {"Ga": {"4": 22, "5": 18, "6": 2}, "O": {"2": 3, "3": 56, "4": 4}}, "structure_before_relaxing_made_from_the_r2scan_host": {"lattice_angstrom": [[10.767, -0.296, 0.068], [-0.297, 10.896, -0.041], [0.068, -0.041, 10.843]], "positions_angstrom": {"Ga1": [1.14, 9.29, 4.59], "Ga2": [8.13, 7.17, 9.25], "Ga3": [4.79, 4.86, 0.23], "Ga4": [2.76, 0.01, 2.78], "Ga5": [1.93, 0.48, 8.75], "Ga6": [10.46, 2.01, 8.88], "Ga7": [9.62, 10.47, 2.36], "Ga8": [2.63, 6.65, 9.75], "Ga9": [4.43, 1.13, 6.6], "Ga10": [5.37, 4.27, 3.19], "Ga11": [-0.05, 8.77, 7.74], "Ga12": [5.37, 4.88, 6.39], "Ga13": [1.69, 6.55, 6.71], "Ga14": [8.33, 4.07, 7.97], "Ga15": [5.57, 1.28, 2.25], "Ga16": [6.08, 7.31, 3.98], "Ga17": [6.95, 11.04, 4.67], "Ga18": [4.02, 10.32, 0.0], "Ga19": [9.45, 6.31, 5.85], "Ga20": [8.25, 4.19, 0.0], "Ga21": [6.28, 8.05, 6.69], "Ga22": [5.65, 3.15, 8.64], "Ga23": [2.65, 7.14, 3.75], "Ga24": [8.39, 2.48, 2.87], "Ga25": [3.41, 2.12, 11.18], "Ga26": [9.33, 2.96, 5.45], "Ga27": [10.01, 5.32, 2.82], "Ga28": [4.48, 9.49, 4.92], "Ga29": [5.53, 7.92, 10.11], "Ga30": [7.33, 6.42, 1.52], "Ga31": [8.85, 9.33, 5.57], "Ga32": [0.51, 1.8, 3.92], "Ga33": [7.67, 0.89, 7.79], "Ga34": [1.18, 8.7, 1.13], "Ga35": [2.63, 3.78, 7.97], "Ga36": [0.85, 4.3, 10.81], "Ga37": [6.8, 9.46, 1.71], "Ga38": [7.45, 1.35, 10.71], "Ga39": [3.2, 9.1, 7.88], "Ga40": [9.34, 10.01, 10.29], "Ga41": [2.76, 3.79, 5.13], "Ga42": [2.18, 4.18, 2.38], "O43": [0.66, 10.89, 3.37], "O44": [6.39, 8.95, 4.95], "O45": [4.17, 9.08, 9.45], "O46": [4.62, 4.16, 4.86], "O47": [1.85, 3.05, 0.83], "O48": [8.11, 0.2, 9.44], "O49": [8.92, 5.49, 1.32], "O50": [6.5, -0.11, 2.95], "O51": [2.04, 2.83, 3.69], "O52": [9.03, 2.27, 7.66], "O53": [2.38, 5.37, 3.85], "O54": [0.07, 2.28, 5.57], "O55": [6.5, 7.65, 8.47], "O56": [3.31, 2.58, 6.48], "O57": [-0.04, 7.01, 7.15], "O58": [5.67, 0.92, 0.41], "O59": [4.03, 4.42, 1.88], "O60": [1.33, 8.23, 2.96], "O61": [5.92, 6.48, 5.75], "O62": [3.74, 1.43, 2.11], "O63": [6.7, 3.9, 7.17], "O64": [8.67, 10.06, 3.92], "O65": [8.17, 10.5, 0.97], "O66": [7.73, 10.59, 6.42], "O67": [5.39, 0.42, 5.21], "O68": [0.04, 0.58, 9.38], "O69": [8.01, 1.86, 4.66], "O70": [8.22, 2.55, 1.02], "O71": [10.43, 9.47, 0.98], "O72": [10.1, 3.4, 10.07], "O73": [6.35, 2.79, 2.83], "O74": [1.39, 9.46, 8.58], "O75": [2.65, 9.86, 1.26], "O76": [4.5, 3.23, 10.19], "O77": [6.45, 5.7, 3.11], "O78": [9.35, 8.56, 9.07], "O79": [8.32, 7.74, 6.36], "O80": [4.35, 6.46, 10.46], "O81": [1.32, 7.36, -0.02], "O82": [1.92, 4.76, 6.51], "O83": [9.19, 4.58, 6.39], "O84": [7.26, 7.95, 2.61], "O85": [0.71, 5.12, 1.68], "O86": [3.22, 0.03, 7.41], "O87": [4.56, 8.86, 6.66], "O88": [2.82, 10.2, 4.4], "O89": [4.4, 4.49, 7.96], "O90": [2.01, 4.9, 9.48], "O91": [1.53, 2.37, 8.52], "O92": [10.02, 1.42, 2.63], "O93": [5.3, 9.14, 0.75], "O94": [4.32, 7.93, 3.7], "O95": [5.84, 1.42, 7.87], "O96": [7.25, 7.6, 0.01], "O97": [9.37, 3.82, 3.69], "O98": [3.19, 0.66, 10.14], "O99": [7.31, 2.98, 9.57], "O100": [10.65, 9.31, 6.05], "O101": [2.78, 7.21, 8.01], "O102": [6.56, 5.01, 0.49], "O103": [8.53, 5.39, 9.23], "O104": [2.04, 7.79, 5.41], "O105": [9.96, 6.56, 4.15], "Cl106": [3.98, 6.77, 6.69]}}, "gap_in_hse06_ev": 3.7, "gap_in_r2scan_ev": 2.48, "levels": [{"charges": "+1/0", "above_valence_edge_in_hse06_ev": 1.99, "below_conduction_edge_in_hse06_ev": 1.71, "above_valence_edge_in_r2scan_ev": 0.9}, {"charges": "0/−1", "above_valence_edge_in_hse06_ev": 1.36, "below_conduction_edge_in_hse06_ev": 2.33, "above_valence_edge_in_r2scan_ev": 0.58}, {"charges": "+1/−1", "above_valence_edge_in_hse06_ev": 1.68, "below_conduction_edge_in_hse06_ev": 2.02, "above_valence_edge_in_r2scan_ev": 0.74}], "vertical_levels": [{"from_charge": "0", "to_charge": "−1", "above_valence_edge_in_hse06_ev": 3.35, "below_conduction_edge_in_hse06_ev": 0.35}], "u_by_charge_in_hse06_ev": {"0": -0.63}, "states_in_hse06": [{"charge": "+1", "unpaired_electrons": 0, "carriers": "on or beside the defect", "lowest_of_the_charges_tried_at_fermi_levels": "below 1.68 eV", "formation_energy_in_hse06_ev": 0.65, "formation_energy_in_r2scan_ev": 1.23, "correction_included_in_hse06_ev": 0.35, "bonds_of_the_added_Cl": "O at 1.63, Ga at 2.30 Å", "new_bonds_between_anions": ["O89–Cl106 at 1.63 Å"], "unpaired_electrons_tried_in_either_method": [0, 2], "starts": {"HSE06": 1, "r²SCAN": 26}, "largest_force_ev_per_angstrom": 0.04, "relaxed_positions_of_atoms_that_moved_over_0.15_angstrom": {"Ga10": [5.35, 4.27, 2.95], "Ga12": [5.96, 4.79, 5.89], "Ga16": [6.17, 7.38, 3.87], "Ga21": [6.44, 8.1, 6.62], "Ga22": [5.67, 2.99, 8.74], "Ga31": [8.97, 9.47, 5.58], "Ga35": [2.49, 3.77, 8.03], "Ga41": [2.92, 3.86, 5.17], "O46": [4.79, 4.1, 4.7], "O56": [3.55, 2.77, 6.64], "O59": [3.95, 4.4, 1.75], "O61": [6.49, 6.48, 5.53], "O63": [6.57, 3.82, 7.26], "O77": [6.33, 5.77, 2.94], "O79": [8.43, 7.91, 6.41], "O83": [8.92, 4.61, 6.32], "O87": [4.55, 8.66, 6.64], "O89": [4.28, 4.61, 8.42], "O101": [2.49, 7.3, 8.12], "Cl106": [4.56, 5.84, 7.38]}}, {"charge": "0", "unpaired_electrons": 1, "carriers": "on or beside the defect", "formation_energy_in_hse06_ev": 2.64, "formation_energy_in_r2scan_ev": 2.14, "bonds_of_the_added_Cl": "Ga at 2.17 Å", "atoms_with_most_spin": [{"atom": "O89", "spin": 0.62, "from_the_added_atom_angstrom": 2.4, "bonds": "Ga at 1.88, Ga at 1.93, Ga at 2.32 Å"}, {"atom": "O76", "spin": 0.2, "from_the_added_atom_angstrom": 4.5, "bonds": "Ga at 1.83, Ga at 1.88, Ga at 2.00 Å"}, {"atom": "Cl106", "spin": 0.18}], "unpaired_electrons_tried_in_either_method": [1], "starts": {"HSE06": 1, "r²SCAN": 26}, "largest_force_ev_per_angstrom": 0.053, "relaxed_positions_of_atoms_that_moved_over_0.15_angstrom": {"Ga3": [4.73, 4.84, 0.07], "Ga10": [5.34, 4.28, 2.95], "Ga12": [5.8, 4.85, 5.98], "Ga16": [6.21, 7.36, 3.86], "Ga19": [9.28, 6.36, 5.8], "Ga22": [5.69, 2.94, 8.76], "Ga31": [8.95, 9.46, 5.59], "Ga38": [7.54, 1.2, 10.75], "O46": [4.75, 4.12, 4.68], "O56": [3.51, 2.74, 6.56], "O58": [5.76, 0.74, 0.41], "O59": [3.94, 4.52, 1.77], "O61": [6.61, 6.42, 5.49], "O63": [6.56, 3.84, 7.26], "O76": [4.72, 2.97, 10.51], "O77": [6.33, 5.77, 2.89], "O79": [8.42, 7.91, 6.45], "O83": [8.98, 4.59, 6.3], "O89": [4.25, 4.15, 8.76], "O101": [2.37, 7.38, 8.11], "O102": [6.51, 5.01, 0.35], "Cl106": [4.34, 5.95, 7.16]}}, {"charge": "−1", "unpaired_electrons": 0, "lowest_of_the_charges_tried_at_fermi_levels": "above 1.68 eV", "formation_energy_in_hse06_ev": 4.0, "formation_energy_in_r2scan_ev": 2.72, "correction_included_in_hse06_ev": -0.07, "bonds_of_the_added_Cl": "Ga at 2.17 Å", "other_minima": [{"uncorrected_energy_over_this_in_hse06_ev": 0.16, "unpaired_electrons": 0}], "unpaired_electrons_tried_in_either_method": [0], "starts": {"HSE06": 2, "r²SCAN": 17}, "largest_force_ev_per_angstrom": 0.033, "relaxed_positions_of_atoms_that_moved_over_0.15_angstrom": {"Ga3": [4.71, 4.71, 0.11], "Ga10": [5.3, 4.36, 2.94], "Ga12": [5.69, 4.9, 6.0], "Ga15": [5.58, 1.52, 1.98], "Ga16": [6.18, 7.38, 3.83], "Ga19": [9.3, 6.35, 5.79], "Ga22": [5.72, 2.95, 8.66], "Ga30": [7.28, 6.48, 1.38], "Ga37": [6.69, 9.58, 1.63], "Ga38": [7.58, 1.17, 10.73], "O46": [4.64, 4.25, 4.67], "O48": [8.26, 0.17, 9.36], "O50": [6.54, 0.08, 2.85], "O53": [2.27, 5.38, 3.99], "O56": [3.62, 2.79, 6.62], "O58": [5.85, 0.55, 0.36], "O59": [3.87, 4.88, 1.86], "O61": [6.48, 6.46, 5.5], "O62": [3.74, 1.28, 2.17], "O63": [6.55, 3.89, 7.24], "O68": [0.1, 0.66, 9.58], "O74": [1.35, 9.62, 8.55], "O76": [5.0, 2.85, 11.47], "O77": [6.4, 5.78, 2.91], "O79": [8.38, 7.88, 6.4], "O80": [4.29, 6.4, 10.32], "O82": [1.83, 4.65, 6.61], "O83": [8.99, 4.59, 6.3], "O84": [7.28, 8.06, 2.47], "O89": [4.17, 3.64, 9.27], "O90": [1.86, 4.95, 9.48], "O93": [5.2, 8.94, 0.79], "O95": [5.95, 1.31, 7.85], "O101": [2.31, 7.41, 8.13], "O102": [6.5, 5.08, 0.29], "O105": [9.8, 6.59, 4.09], "Cl106": [4.32, 5.85, 7.38]}}]}